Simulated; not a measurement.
{"formula": "TaV2", "space_group": "Fd-3m", "property": "relaxed structure and ground state", "method": {"name": "optB88-vdW", "program": "VASP 6.6.1", "in_general": "The crystal is relaxed with density functional theory in VASP, a plane-wave PAW code, using optB88-vdW, a nonlocal van der Waals functional, with spin. DFT starts from a learned potential's guess (PET-MAD or PET-OMat) where that lies near the starting structure, and from the starting structure too where the guess goes far. A few collinear magnetic orders are tried wherever a moment survives, and the relaxation keeps the starting symmetry unless such an order lowers it. All this is at 0 K, for perfectly ordered crystals, without zero-point energy, spin–orbit coupling or a Hubbard U. VASP gives the energies, forces and stresses, and our own optimiser moves the atoms and the cell, with the stress corrected for the finite cutoff."}, "structure": {"origin_choice": 2, "cell": {"a": 7.107}, "sites": [["Ta", "8a", 0.125, 0.125, 0.125], ["V", "16d", 0.5, 0.5, 0.5]], "relaxed_in": "optB88-vdW", "starting_structure": "a measured one from the Crystallography Open Database", "before_relaxation": {"space_group": "Fd-3m", "origin_choice": 2, "cell": {"a": 7.16}, "sites": [["Ta", "8a", 0.125, 0.125, 0.125], ["V", "16d", 0.5, 0.5, 0.5]]}}, "values": {"volume_Å3_per_atom": 14.96, "density_g_per_cm3": 10.47, "formation_energy_eV_per_atom": -0.096, "band_gap_eV": 0.0, "magnetic_order": "none"}, "measured": ["Measured at an unlisted temperature: a = 7.160 Å (Vestnik Moskovskogo Universiteta, Khimiya 11, 696, 1970; COD 1527465). The relaxed volume is 2.2% smaller."], "notes_on_the_results": {"notes": ["Relaxed TaV₂: space group Fd-3m, 6 atoms in the primitive cell, 14.96 Å³ per atom, 10.47 g/cm³", "Neighbours: Ta has 12 V at 2.95 Å and 4 Ta at 3.08 Å. V has 6 V at 2.51 Å and 6 Ta at 2.95 Å [icosahedron].", "Formation energy: −0.096 eV per atom, from bcc Ta (space group Im-3m) and bcc V (space group Im-3m).", "Magnetism: no moments. No lower state came from starting with parallel or opposed spins. The first, coarse run had moments, which died in the relaxation.", "Band gap (optB88-vdW): none, so it is a metal. The density of states at the Fermi level, averaged over about 0.1 eV, is 1.73 per eV per atom."]}, "run_times": {"this_calculation": ["VASP, optB88-vdW single point, 12 runs: from 33 s (6 atoms, 7×7×7 k-mesh, light settings) to 3.1 min (12 atoms, 256 k-points, spin-polarised, light settings) on 16 vCPUs, summing to 15 min.", "The learned potential PET-OMat, finite-difference Hessian to precondition DFT's relaxation, 2 runs (6 atoms): 6 to 7 s each on 4 vCPUs (Intel Xeon).", "VASP, optB88-vdW relaxation, 2 runs (6 atoms, 6×6×6 k-mesh, spin-polarised, 3 steps): 2.9 to 3.6 min each on 16 vCPUs.", "VASP, optB88-vdW single point with band energies (6 atoms, 8×8×8 k-mesh, bands at 68 k-points): 74 s on 16 vCPUs (Intel Xeon).", "Together these used 6.1 vCPU-hours."]}}